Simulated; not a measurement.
{"material": "amorphous B₀.₇Ba₀.₃O₁.₃₅ on GaN", "family": "amorphous insulators on GaN and silicon carbide", "design": {"channel": "GaN", "host": "B", "guest": "Ba", "share": 0.3, "nitrogen": 0}, "what": "one periodic stack of amorphous B₀.₇Ba₀.₃O₁.₃₅ and GaN(0001), with two interfaces", "formula": "Ba16Ga120B36H18N120O79", "method": "Quenched from the melt with the learned potential PET-MAD, and partly relaxed in r²SCAN with the channel's inner planes held. The barriers use this stack's line-up, HSE06 edges for the channel, and dielectric-dependent PBE0 edges for the vibrating glass. The channel is two mirrored halves, whose backs are capped with hydrogen and face each other across a gap.", "check_against_measurements": {"summary": "Barriers for holes were compared with 18 photoemission values from three groups, mostly of simple oxides on GaN. A change of insulator within one group's values was 0.63 eV off, against 1.03 eV for predicting no change, but among the metal oxides alone it was hardly better than predicting no change. Barriers for electrons failed the same check (1.6 eV off, no better than no change), and oxynitrides, the interface's own dipole and the other properties are unchecked.", "properties": {"barrier for holes": {"bar": "missed, with an error in a change of 0.63 eV, where 0.5 was allowed and predicting no change gives 1.03", "least_change_taken_as_resolved": "0.65 eV"}}, "failed": {"barrier for electrons": "an error in a change of 1.63 eV, against a bar of 0.50 and 1.60 for predicting no change"}}, "known_limit": "Against 12 measured cases on GaN and SiC, ten of this method's conduction edges were within about 0.8 eV, as often high as low. MgO's was about 3 eV too low, and that of an oxide of Al and Ti 1.5 eV too high. So a change in the barrier for electrons between insulators was no better than predicting none.", "caveats": ["By our own rule, a cell is partly crystallised if its cations' strongest Bragg peak is over half a perfect crystal's. Glassy ones have 0.15 to 0.4 of it, and some lie between.", "The hybrid's gaps of these glasses can miss those of real films by about 2 eV either way. Silica's is 9.9 eV against a measured 8.9 (Afanas'ev and Stesmans, 2000), and MgO's barriers on GaN are 2.3 eV for holes and 0.1 for electrons, against a measured 1.2 and 2.8 (Supardan and colleagues, 2019)."], "quench_ps": 13.8, "partly_crystallised": false, "strongest_bragg_peak_of_the_cations": 0.144, "barriers_ev": {"electrons": 2.761, "holes": 1.751}, "r2scan_gap_at_one_k_point_ev": 1.603, "largest_force_left_ev_angstrom": 0.298, "structure_from_learned_potential": {"lattice_angstrom": [[9.567, 5.524, 0.0], [-9.567, 5.524, 0.0], [0.0, 0.0, 54.538]], "sites_fractional": [["Ga", 0.0002, 0.5051, 0.513], ["Ga", 0.1683, 0.837, 0.515], ["Ga", 0.0021, 0.0086, 0.5151], ["Ga", 0.1685, 0.3383, 0.5124], ["Ga", 0.334, 0.6631, 0.5131], ["Ga", 0.3371, 0.1721, 0.5138], ["Ga", 0.5009, 0.4974, 0.5134], ["Ga", 0.6683, 0.8313, 0.5143], ["Ga", 0.4928, 0.9919, 0.5162], ["Ga", 0.6728, 0.3399, 0.5138], ["Ga", 0.8304, 0.6701, 0.5155], ["Ga", 0.8362, 0.1683, 0.514], ["N", 0.1689, 0.6709, 0.5027], ["N", 0.3347, 0.0032, 0.5032], ["N", 0.1692, 0.1697, 0.502], ["N", 0.3361, 0.4987, 0.5012], ["N", 0.5015, 0.8327, 0.503], ["N", 0.5053, 0.333, 0.5018], ["N", 0.6643, 0.6648, 0.502], ["N", 0.8332, 0.0013, 0.5027], ["N", 0.6639, 0.1629, 0.5049], ["N", 0.8351, 0.5081, 0.5018], ["N", 0.0011, 0.8385, 0.5045], ["N", 0.9988, 0.336, 0.5019], ["Ga", 0.1669, 0.6674, 0.4668], ["Ga", 0.3338, 0.0006, 0.4671], ["Ga", 0.1669, 0.1666, 0.4666], ["Ga", 0.334, 0.4997, 0.4661], ["Ga", 0.5007, 0.8335, 0.4671], ["Ga", 0.5007, 0.3333, 0.4665], ["Ga", 0.6665, 0.6662, 0.4667], ["Ga", 0.8335, 1.0, 0.4669], ["Ga", 0.6658, 0.1656, 0.4676], ["Ga", 0.8333, 0.5016, 0.4666], ["Ga", 1.0, 0.8339, 0.4677], ["Ga", 0.9996, 0.3336, 0.4664], ["N", 0.0, 0.5, 0.4551], ["N", 0.1667, 0.8333, 0.4551], ["N", 0.0, 0.0, 0.4551], ["N", 0.1667, 0.3333, 0.4551], ["N", 0.3333, 0.6667, 0.4551], ["N", 0.3333, 0.1667, 0.4551], ["N", 0.5, 0.5, 0.4551], ["N", 0.6667, 0.8333, 0.4551], ["N", 0.5, 0.0, 0.4551], ["N", 0.6667, 0.3333, 0.4551], ["N", 0.8333, 0.6667, 0.4551], ["N", 0.8333, 0.1667, 0.4551], ["Ga", 0.0, 0.5, 0.4192], ["Ga", 0.1667, 0.8333, 0.4192], ["Ga", 0.0, 0.0, 0.4192], ["Ga", 0.1667, 0.3333, 0.4192], ["Ga", 0.3333, 0.6667, 0.4192], ["Ga", 0.3333, 0.1667, 0.4192], ["Ga", 0.5, 0.5, 0.4192], ["Ga", 0.6667, 0.8333, 0.4192], ["Ga", 0.5, 0.0, 0.4192], ["Ga", 0.6667, 0.3333, 0.4192], ["Ga", 0.8333, 0.6667, 0.4192], ["Ga", 0.8333, 0.1667, 0.4192], ["N", 0.1667, 0.6667, 0.4075], ["N", 0.3333, 1.0, 0.4075], ["N", 0.1667, 0.1667, 0.4075], ["N", 0.3333, 0.5, 0.4075], ["N", 0.5, 0.8333, 0.4075], ["N", 0.5, 0.3333, 0.4075], ["N", 0.6667, 0.6667, 0.4075], ["N", 0.8333, 1.0, 0.4075], ["N", 0.6667, 0.1667, 0.4075], ["N", 0.8333, 0.5, 0.4075], ["N", 0.0, 0.8333, 0.4075], ["N", 1.0, 0.3333, 0.4075], ["Ga", 0.1667, 0.6667, 0.3716], ["Ga", 0.3333, 1.0, 0.3716], ["Ga", 0.1667, 0.1667, 0.3716], ["Ga", 0.3333, 0.5, 0.3716], ["Ga", 0.5, 0.8333, 0.3716], ["Ga", 0.5, 0.3333, 0.3716], ["Ga", 0.6667, 0.6667, 0.3716], ["Ga", 0.8333, 1.0, 0.3716], ["Ga", 0.6667, 0.1667, 0.3716], ["Ga", 0.8333, 0.5, 0.3716], ["Ga", 0.0, 0.8333, 0.3716], ["Ga", 1.0, 0.3333, 0.3716], ["N", 0.0, 0.5, 0.3599], ["N", 0.1667, 0.8333, 0.3599], ["N", 0.0, 0.0, 0.3599], ["N", 0.1667, 0.3333, 0.3599], ["N", 0.3333, 0.6667, 0.3599], ["N", 0.3333, 0.1667, 0.3599], ["N", 0.5, 0.5, 0.3599], ["N", 0.6667, 0.8333, 0.3599], ["N", 0.5, 0.0, 0.3599], ["N", 0.6667, 0.3333, 0.3599], ["N", 0.8333, 0.6667, 0.3599], ["N", 0.8333, 0.1667, 0.3599], ["Ga", 0.0, 0.5, 0.324], ["Ga", 0.1667, 0.8333, 0.324], ["Ga", 0.0, 0.0, 0.324], ["Ga", 0.1667, 0.3333, 0.324], ["Ga", 0.3333, 0.6667, 0.324], ["Ga", 0.3333, 0.1667, 0.324], ["Ga", 0.5, 0.5, 0.324], ["Ga", 0.6667, 0.8333, 0.324], ["Ga", 0.5, 0.0, 0.324], ["Ga", 0.6667, 0.3333, 0.324], ["Ga", 0.8333, 0.6667, 0.324], ["Ga", 0.8333, 0.1667, 0.324], ["N", 0.1667, 0.6667, 0.3122], ["N", 0.3333, 1.0, 0.3122], ["N", 0.1667, 0.1667, 0.3122], ["N", 0.3333, 0.5, 0.3122], ["N", 0.5, 0.8333, 0.3122], ["N", 0.5, 0.3333, 0.3122], ["N", 0.6667, 0.6667, 0.3122], ["N", 0.8333, 1.0, 0.3122], ["N", 0.6667, 0.1667, 0.3122], ["N", 0.8333, 0.5, 0.3122], ["N", 0.0, 0.8333, 0.3122], ["N", 1.0, 0.3333, 0.3122], ["H", 0.3333, 1.0, 0.2935], ["H", 0.1667, 0.1667, 0.2935], ["H", 0.3333, 0.5, 0.2935], ["H", 0.5, 0.8333, 0.2935], ["H", 0.6667, 0.6667, 0.2935], ["H", 0.6667, 0.1667, 0.2935], ["H", 0.8333, 0.5, 0.2935], ["H", 0.0, 0.8333, 0.2935], ["H", 1.0, 0.3333, 0.2935], ["Ga", 0.9972, 0.4983, 0.0006], ["Ga", 0.1676, 0.8335, 0.0073], ["Ga", 0.9964, 0.994, 0.9983], ["Ga", 0.1632, 0.3288, 0.0003], ["Ga", 0.3261, 0.663, 0.9976], ["Ga", 0.3291, 0.1624, 0.9963], ["Ga", 0.5011, 0.4996, 0.0005], ["Ga", 0.661, 0.823, 0.9991], ["Ga", 0.5093, 0.0077, 0.9986], ["Ga", 0.6654, 0.3306, 0.0011], ["Ga", 0.8333, 0.6672, 0.0014], ["Ga", 0.8386, 0.1653, 0.0007], ["N", 0.1649, 0.6648, 0.0126], ["N", 0.3381, 0.0006, 0.0111], ["N", 0.1626, 0.161, 0.0109], ["N", 0.3307, 0.4993, 0.0107], ["N", 0.4948, 0.8314, 0.0096], ["N", 0.4954, 0.3287, 0.0111], ["N", 0.6664, 0.6641, 0.013], ["N", 0.8284, 0.9919, 0.0111], ["N", 0.6725, 0.1667, 0.0126], ["N", 0.832, 0.4992, 0.012], ["N", 0.0014, 0.8335, 0.0132], ["N", 0.0005, 0.3343, 0.0126], ["Ga", 0.1669, 0.6646, 0.0485], ["Ga", 0.3368, 0.0033, 0.0477], ["Ga", 0.1663, 0.1654, 0.0467], ["Ga", 0.3329, 0.5, 0.047], ["Ga", 0.4992, 0.8332, 0.0464], ["Ga", 0.4989, 0.3325, 0.047], ["Ga", 0.6663, 0.6666, 0.048], ["Ga", 0.8326, 0.9984, 0.047], ["Ga", 0.6679, 0.1666, 0.0478], ["Ga", 0.8331, 0.4997, 0.0477], ["Ga", 0.9985, 0.834, 0.0487], ["Ga", 0.0001, 0.3331, 0.0479], ["N", 0.0, 0.5, 0.0594], ["N", 0.1667, 0.8333, 0.0594], ["N", 0.0, 0.0, 0.0594], ["N", 0.1667, 0.3333, 0.0594], ["N", 0.3333, 0.6667, 0.0594], ["N", 0.3333, 0.1667, 0.0594], ["N", 0.5, 0.5, 0.0594], ["N", 0.6667, 0.8333, 0.0594], ["N", 0.5, 0.0, 0.0594], ["N", 0.6667, 0.3333, 0.0594], ["N", 0.8333, 0.6667, 0.0594], ["N", 0.8333, 0.1667, 0.0594], ["Ga", 0.0, 0.5, 0.0952], ["Ga", 0.1667, 0.8333, 0.0952], ["Ga", 0.0, 0.0, 0.0952], ["Ga", 0.1667, 0.3333, 0.0952], ["Ga", 0.3333, 0.6667, 0.0952], ["Ga", 0.3333, 0.1667, 0.0952], ["Ga", 0.5, 0.5, 0.0952], ["Ga", 0.6667, 0.8333, 0.0952], ["Ga", 0.5, 0.0, 0.0952], ["Ga", 0.6667, 0.3333, 0.0952], ["Ga", 0.8333, 0.6667, 0.0952], ["Ga", 0.8333, 0.1667, 0.0952], ["N", 0.1667, 0.6667, 0.107], ["N", 0.3333, 1.0, 0.107], ["N", 0.1667, 0.1667, 0.107], ["N", 0.3333, 0.5, 0.107], ["N", 0.5, 0.8333, 0.107], ["N", 0.5, 0.3333, 0.107], ["N", 0.6667, 0.6667, 0.107], ["N", 0.8333, 1.0, 0.107], ["N", 0.6667, 0.1667, 0.107], ["N", 0.8333, 0.5, 0.107], ["N", 0.0, 0.8333, 0.107], ["N", 1.0, 0.3333, 0.107], ["Ga", 0.1667, 0.6667, 0.1429], ["Ga", 0.3333, 1.0, 0.1429], ["Ga", 0.1667, 0.1667, 0.1429], ["Ga", 0.3333, 0.5, 0.1429], ["Ga", 0.5, 0.8333, 0.1429], ["Ga", 0.5, 0.3333, 0.1429], ["Ga", 0.6667, 0.6667, 0.1429], ["Ga", 0.8333, 1.0, 0.1429], ["Ga", 0.6667, 0.1667, 0.1429], ["Ga", 0.8333, 0.5, 0.1429], ["Ga", 0.0, 0.8333, 0.1429], ["Ga", 1.0, 0.3333, 0.1429], ["N", 0.0, 0.5, 0.1546], ["N", 0.1667, 0.8333, 0.1546], ["N", 0.0, 0.0, 0.1546], ["N", 0.1667, 0.3333, 0.1546], ["N", 0.3333, 0.6667, 0.1546], ["N", 0.3333, 0.1667, 0.1546], ["N", 0.5, 0.5, 0.1546], ["N", 0.6667, 0.8333, 0.1546], ["N", 0.5, 0.0, 0.1546], ["N", 0.6667, 0.3333, 0.1546], ["N", 0.8333, 0.6667, 0.1546], ["N", 0.8333, 0.1667, 0.1546], ["Ga", 0.0, 0.5, 0.1905], ["Ga", 0.1667, 0.8333, 0.1905], ["Ga", 0.0, 0.0, 0.1905], ["Ga", 0.1667, 0.3333, 0.1905], ["Ga", 0.3333, 0.6667, 0.1905], ["Ga", 0.3333, 0.1667, 0.1905], ["Ga", 0.5, 0.5, 0.1905], ["Ga", 0.6667, 0.8333, 0.1905], ["Ga", 0.5, 0.0, 0.1905], ["Ga", 0.6667, 0.3333, 0.1905], ["Ga", 0.8333, 0.6667, 0.1905], ["Ga", 0.8333, 0.1667, 0.1905], ["N", 0.1667, 0.6667, 0.2022], ["N", 0.3333, 1.0, 0.2022], ["N", 0.1667, 0.1667, 0.2022], ["N", 0.3333, 0.5, 0.2022], ["N", 0.5, 0.8333, 0.2022], ["N", 0.5, 0.3333, 0.2022], ["N", 0.6667, 0.6667, 0.2022], ["N", 0.8333, 1.0, 0.2022], ["N", 0.6667, 0.1667, 0.2022], ["N", 0.8333, 0.5, 0.2022], ["N", 0.0, 0.8333, 0.2022], ["N", 1.0, 0.3333, 0.2022], ["H", 0.3333, 1.0, 0.2209], ["H", 0.1667, 0.1667, 0.2209], ["H", 0.3333, 0.5, 0.2209], ["H", 0.5, 0.8333, 0.2209], ["H", 0.6667, 0.6667, 0.2209], ["H", 0.6667, 0.1667, 0.2209], ["H", 0.8333, 0.5, 0.2209], ["H", 0.0, 0.8333, 0.2209], ["H", 1.0, 0.3333, 0.2209], ["B", 0.9843, 0.4705, 0.8788], ["O", 0.1972, 0.8487, 0.5491], ["B", 0.0066, 0.2483, 0.9565], ["O", 0.6274, 0.777, 0.9662], ["B", 0.9434, 0.7313, 0.6192], ["O", 0.9748, 0.3781, 0.8978], ["O", 0.3565, 0.6503, 0.8776], ["O", 0.0109, 0.0561, 0.5481], ["O", 0.7792, 0.8759, 0.8853], ["O", 0.5089, 0.9865, 0.673], ["O", 0.7641, 0.0034, 0.7271], ["B", 0.8945, 0.5594, 0.7158], ["O", 0.8556, 0.5293, 0.7693], ["B", 0.0166, 0.1819, 0.5558], ["O", 0.7356, 0.7816, 0.7766], ["O", 0.9748, 0.4956, 0.5463], ["O", 0.0441, 0.511, 0.6771], ["Ba", 0.0205, 0.2227, 0.8608], ["B", 0.7417, 0.9095, 0.8621], ["Ba", 0.364, 0.3319, 0.9333], ["O", 0.9666, 0.1124, 0.8136], ["B", 0.849, 0.9596, 0.7275], ["O", 0.385, 0.9262, 0.731], ["O", 0.9152, 0.5434, 0.8841], ["B", 0.5936, 0.65, 0.9545], ["O", 0.6821, 0.2079, 0.9318], ["B", 0.6683, 0.6946, 0.7598], ["O", 0.976, 0.9453, 0.9658], ["O", 0.8833, 0.604, 0.6139], ["O", 0.558, 0.0599, 0.9657], ["O", 0.8056, 0.6846, 0.5487], ["O", 0.2188, 0.9147, 0.8835], ["O", 0.4284, 0.1969, 0.7018], ["O", 0.3925, 0.8312, 0.8111], ["O", 0.1368, 0.3132, 0.9666], ["O", 0.2853, 0.1832, 0.6214], ["O", 0.0506, 0.1861, 0.696], ["O", 0.3414, 0.2028, 0.5475], ["O", 0.0116, 0.8045, 0.9361], ["B", 0.785, 0.4007, 0.7645], ["O", 0.8756, 0.1754, 0.5489], ["O", 0.2832, 0.7368, 0.5758], ["O", 0.0481, 0.4727, 0.8582], ["Ba", 0.8821, 0.2501, 0.6246], ["B", 0.6342, 0.3576, 0.6427], ["O", 0.128, 0.5168, 0.9303], ["O", 0.5262, 0.0035, 0.9095], ["O", 0.4767, 0.7266, 0.6957], ["O", 0.7191, 0.3631, 0.5469], ["B", 0.2583, 0.6048, 0.5669], ["O", 0.8445, 0.3265, 0.5769], ["Ba", 0.2262, 0.7424, 0.8498], ["O", 0.2802, 0.411, 0.6968], ["B", 0.309, 0.8381, 0.5572], ["O", 0.0069, 0.8605, 0.6243], ["O", 0.2711, 0.6455, 0.9646], ["O", 0.2006, 0.4874, 0.5812], ["O", 0.264, 0.4014, 0.8912], ["B", 0.0368, 0.3891, 0.92], ["O", 0.2721, 0.8324, 0.7717], ["Ba", 0.1518, 0.0246, 0.5828], ["Ba", 0.6471, 0.1502, 0.7163], ["O", 0.7022, 0.7176, 0.5842], ["B", 0.5988, 0.767, 0.6887], ["B", 0.5821, 0.9883, 0.6552], ["B", 0.9525, 0.8184, 0.9565], ["B", 0.3766, 0.3346, 0.5559], ["O", 0.0104, 0.669, 0.7195], ["O", 0.6237, 0.6454, 0.9309], ["O", 0.6041, 0.4255, 0.6574], ["B", 0.1873, 0.1906, 0.6315], ["Ba", 0.6784, 0.9328, 0.8069], ["O", 0.4843, 0.4552, 0.5466], ["B", 0.3856, 0.8991, 0.7541], ["Ba", 0.2567, 0.7528, 0.6948], ["O", 0.7163, 0.2725, 0.7595], ["O", 0.6798, 0.8158, 0.5475], ["O", 0.3087, 0.3436, 0.5765], ["Ba", 0.0073, 0.7945, 0.7628], ["O", 0.8578, 0.6924, 0.9686], ["O", 0.5203, 0.5225, 0.9673], ["O", 0.1342, 0.3154, 0.5458], ["B", 0.7311, 0.7402, 0.5599], ["B", 0.7637, 0.7591, 0.8719], ["O", 0.0167, 0.5058, 0.9671], ["O", 0.7952, 0.6624, 0.8789], ["B", 0.8509, 0.4011, 0.5555], ["B", 0.9355, 0.3932, 0.677], ["B", 0.9033, 0.6414, 0.8686], ["O", 0.8297, 0.2733, 0.674], ["O", 0.4432, 0.9239, 0.5492], ["B", 0.1706, 0.9909, 0.8766], ["O", 0.4738, 0.19, 0.915], ["O", 0.3117, 0.6059, 0.5447], ["B", 0.1414, 0.5548, 0.9553], ["O", 0.6639, 0.2981, 0.6259], ["O", 0.7502, 0.0222, 0.8533], ["Ba", 0.5687, 0.8473, 0.5899], ["O", 0.7773, 0.4534, 0.7115], ["O", 0.6523, 0.9849, 0.6372], ["O", 0.0791, 0.1839, 0.6408], ["O", 0.7145, 0.7841, 0.6815], ["B", 0.1644, 0.2998, 0.6963], ["O", 0.932, 0.912, 0.7269], ["O", 0.9808, 0.7072, 0.85], ["O", 0.7144, 0.7828, 0.8496], ["B", 0.3251, 0.0885, 0.6934], ["B", 0.5564, 0.1325, 0.9164], ["Ba", 0.539, 0.4745, 0.701], ["B", 0.6384, 0.1946, 0.9561], ["B", 0.1846, 0.3559, 0.5729], ["O", 0.6075, 0.6094, 0.7428], ["B", 0.0342, 0.0627, 0.8029], ["O", 0.2208, 0.9799, 0.685], ["O", 0.0002, 0.263, 0.9309], ["Ba", 0.6561, 0.4688, 0.5879], ["Ba", 0.7968, 0.5351, 0.9297], ["Ba", 0.7111, 0.9598, 0.9293], ["Ba", 0.2835, 0.9326, 0.9327], ["B", 0.3112, 0.5274, 0.8847], ["O", 0.0951, 0.009, 0.7919], ["O", 0.056, 0.2259, 0.5813], ["O", 0.3174, 0.1397, 0.964], ["O", 0.7546, 0.0905, 0.5874], ["B", 0.8179, 0.1917, 0.5715], ["O", 0.4954, 0.9232, 0.7709], ["O", 0.6785, 0.3178, 0.9679], ["O", 0.1255, 0.0694, 0.8699], ["B", 0.3824, 0.8567, 0.7882], ["O", 0.8811, 0.1673, 0.9676], ["Ba", 0.9772, 0.9579, 0.6733]]}, "structure_after_r2scan": {"lattice_angstrom": [[9.567, 5.524, 0.0], [-9.567, 5.524, 0.0], [0.0, 0.0, 54.538]], "sites_fractional": [["Ga", 0.9997, 0.5039, 0.5134], ["Ga", 0.1671, 0.8355, 0.5151], ["Ga", 0.002, 0.0076, 0.5155], ["Ga", 0.168, 0.3374, 0.5127], ["Ga", 0.3328, 0.662, 0.5131], ["Ga", 0.3362, 0.1703, 0.514], ["Ga", 0.4993, 0.4957, 0.5137], ["Ga", 0.6674, 0.8305, 0.5144], ["Ga", 0.4916, 0.9905, 0.5164], ["Ga", 0.6722, 0.3386, 0.5141], ["Ga", 0.8293, 0.6692, 0.5155], ["Ga", 0.8358, 0.167, 0.5149], ["N", 0.1677, 0.6697, 0.5027], ["N", 0.3339, 0.0018, 0.5033], ["N", 0.1689, 0.169, 0.5022], ["N", 0.3352, 0.4976, 0.5013], ["N", 0.5006, 0.8317, 0.5031], ["N", 0.5048, 0.3319, 0.502], ["N", 0.663, 0.6635, 0.5022], ["N", 0.833, 0.0009, 0.5029], ["N", 0.6637, 0.1617, 0.5053], ["N", 0.8346, 0.5071, 0.502], ["N", 0.0003, 0.8376, 0.5045], ["N", 0.9979, 0.3345, 0.5023], ["Ga", 0.1666, 0.6672, 0.4669], ["Ga", 0.3337, 0.0005, 0.4672], ["Ga", 0.1669, 0.1666, 0.4668], ["Ga", 0.3338, 0.4994, 0.4662], ["Ga", 0.5006, 0.8335, 0.4671], ["Ga", 0.5007, 0.3332, 0.4666], ["Ga", 0.6662, 0.666, 0.4668], ["Ga", 0.8336, 0.0002, 0.4671], ["Ga", 0.6659, 0.1654, 0.4678], ["Ga", 0.8334, 0.5016, 0.4667], ["Ga", 0.9999, 0.8339, 0.4677], ["Ga", 0.9995, 0.3334, 0.4667], ["N", 0.0, 0.5, 0.4551], ["N", 0.1667, 0.8333, 0.4551], ["N", 0.0, 0.0, 0.4551], ["N", 0.1667, 0.3333, 0.4551], ["N", 0.3333, 0.6667, 0.4551], ["N", 0.3333, 0.1667, 0.4551], ["N", 0.5, 0.5, 0.4551], ["N", 0.6667, 0.8333, 0.4551], ["N", 0.5, 0.0, 0.4551], ["N", 0.6667, 0.3333, 0.4551], ["N", 0.8333, 0.6667, 0.4551], ["N", 0.8333, 0.1667, 0.4551], ["Ga", 0.0, 0.5, 0.4192], ["Ga", 0.1667, 0.8333, 0.4192], ["Ga", 0.0, 0.0, 0.4192], ["Ga", 0.1667, 0.3333, 0.4192], ["Ga", 0.3333, 0.6667, 0.4192], ["Ga", 0.3333, 0.1667, 0.4192], ["Ga", 0.5, 0.5, 0.4192], ["Ga", 0.6667, 0.8333, 0.4192], ["Ga", 0.5, 0.0, 0.4192], ["Ga", 0.6667, 0.3333, 0.4192], ["Ga", 0.8333, 0.6667, 0.4192], ["Ga", 0.8333, 0.1667, 0.4192], ["N", 0.1667, 0.6667, 0.4075], ["N", 0.3333, 1.0, 0.4075], ["N", 0.1667, 0.1667, 0.4075], ["N", 0.3333, 0.5, 0.4075], ["N", 0.5, 0.8333, 0.4075], ["N", 0.5, 0.3333, 0.4075], ["N", 0.6667, 0.6667, 0.4075], ["N", 0.8333, 1.0, 0.4075], ["N", 0.6667, 0.1667, 0.4075], ["N", 0.8333, 0.5, 0.4075], ["N", 0.0, 0.8333, 0.4075], ["N", 1.0, 0.3333, 0.4075], ["Ga", 0.1667, 0.6667, 0.3716], ["Ga", 0.3333, 1.0, 0.3716], ["Ga", 0.1667, 0.1667, 0.3716], ["Ga", 0.3333, 0.5, 0.3716], ["Ga", 0.5, 0.8333, 0.3716], ["Ga", 0.5, 0.3333, 0.3716], ["Ga", 0.6667, 0.6667, 0.3716], ["Ga", 0.8333, 1.0, 0.3716], ["Ga", 0.6667, 0.1667, 0.3716], ["Ga", 0.8333, 0.5, 0.3716], ["Ga", 0.0, 0.8333, 0.3716], ["Ga", 1.0, 0.3333, 0.3716], ["N", 0.0, 0.5, 0.3599], ["N", 0.1667, 0.8333, 0.3599], ["N", 0.0, 0.0, 0.3599], ["N", 0.1667, 0.3333, 0.3599], ["N", 0.3333, 0.6667, 0.3599], ["N", 0.3333, 0.1667, 0.3599], ["N", 0.5, 0.5, 0.3599], ["N", 0.6667, 0.8333, 0.3599], ["N", 0.5, 0.0, 0.3599], ["N", 0.6667, 0.3333, 0.3599], ["N", 0.8333, 0.6667, 0.3599], ["N", 0.8333, 0.1667, 0.3599], ["Ga", 0.0, 0.5, 0.324], ["Ga", 0.1667, 0.8333, 0.324], ["Ga", 0.0, 0.0, 0.324], ["Ga", 0.1667, 0.3333, 0.324], ["Ga", 0.3333, 0.6667, 0.324], ["Ga", 0.3333, 0.1667, 0.324], ["Ga", 0.5, 0.5, 0.324], ["Ga", 0.6667, 0.8333, 0.324], ["Ga", 0.5, 0.0, 0.324], ["Ga", 0.6667, 0.3333, 0.324], ["Ga", 0.8333, 0.6667, 0.324], ["Ga", 0.8333, 0.1667, 0.324], ["N", 0.1667, 0.6667, 0.3122], ["N", 0.3333, 1.0, 0.3122], ["N", 0.1667, 0.1667, 0.3122], ["N", 0.3333, 0.5, 0.3122], ["N", 0.5, 0.8333, 0.3122], ["N", 0.5, 0.3333, 0.3122], ["N", 0.6667, 0.6667, 0.3122], ["N", 0.8333, 1.0, 0.3122], ["N", 0.6667, 0.1667, 0.3122], ["N", 0.8333, 0.5, 0.3122], ["N", 0.0, 0.8333, 0.3122], ["N", 1.0, 0.3333, 0.3122], ["H", 0.3333, 1.0, 0.2935], ["H", 0.1667, 0.1667, 0.2935], ["H", 0.3333, 0.5, 0.2935], ["H", 0.5, 0.8333, 0.2935], ["H", 0.6667, 0.6667, 0.2935], ["H", 0.6667, 0.1667, 0.2935], ["H", 0.8333, 0.5, 0.2935], ["H", 0.0, 0.8333, 0.2935], ["H", 1.0, 0.3333, 0.2935], ["Ga", 0.9997, 0.5001, 0.0003], ["Ga", 0.1675, 0.8338, 0.0072], ["Ga", 0.9997, 0.9923, 0.9982], ["Ga", 0.1621, 0.3289, 0.9997], ["Ga", 0.3286, 0.665, 0.9985], ["Ga", 0.3317, 0.1702, 0.9967], ["Ga", 0.5023, 0.501, 0.0007], ["Ga", 0.6619, 0.8249, 0.9989], ["Ga", 0.5079, 0.0068, 0.9986], ["Ga", 0.6662, 0.3295, 0.0001], ["Ga", 0.8316, 0.6661, 0.0014], ["Ga", 0.8395, 0.1662, 0.9998], ["N", 0.1663, 0.666, 0.0128], ["N", 0.3373, 0.003, 0.0105], ["N", 0.1623, 0.162, 0.011], ["N", 0.3308, 0.4988, 0.0107], ["N", 0.4967, 0.833, 0.01], ["N", 0.4998, 0.3319, 0.0113], ["N", 0.6666, 0.666, 0.0131], ["N", 0.8315, 0.9931, 0.0103], ["N", 0.6728, 0.166, 0.0122], ["N", 0.8324, 0.4984, 0.0114], ["N", 0.9998, 0.8308, 0.0135], ["N", 0.0005, 0.335, 0.0124], ["Ga", 0.1668, 0.6646, 0.0485], ["Ga", 0.3367, 0.0036, 0.0475], ["Ga", 0.166, 0.1658, 0.0467], ["Ga", 0.3326, 0.4995, 0.0469], ["Ga", 0.4996, 0.8334, 0.0465], ["Ga", 0.4999, 0.3331, 0.047], ["Ga", 0.6663, 0.6669, 0.048], ["Ga", 0.833, 0.9987, 0.0466], ["Ga", 0.6682, 0.1668, 0.0475], ["Ga", 0.833, 0.4994, 0.0473], ["Ga", 0.9981, 0.8335, 0.0487], ["Ga", 0.0, 0.3331, 0.0476], ["N", 0.0, 0.5, 0.0594], ["N", 0.1667, 0.8333, 0.0594], ["N", 0.0, 0.0, 0.0594], ["N", 0.1667, 0.3333, 0.0594], ["N", 0.3333, 0.6667, 0.0594], ["N", 0.3333, 0.1667, 0.0594], ["N", 0.5, 0.5, 0.0594], ["N", 0.6667, 0.8333, 0.0594], ["N", 0.5, 0.0, 0.0594], ["N", 0.6667, 0.3333, 0.0594], ["N", 0.8333, 0.6667, 0.0594], ["N", 0.8333, 0.1667, 0.0594], ["Ga", 0.0, 0.5, 0.0952], ["Ga", 0.1667, 0.8333, 0.0952], ["Ga", 0.0, 0.0, 0.0952], ["Ga", 0.1667, 0.3333, 0.0952], ["Ga", 0.3333, 0.6667, 0.0952], ["Ga", 0.3333, 0.1667, 0.0952], ["Ga", 0.5, 0.5, 0.0952], ["Ga", 0.6667, 0.8333, 0.0952], ["Ga", 0.5, 0.0, 0.0952], ["Ga", 0.6667, 0.3333, 0.0952], ["Ga", 0.8333, 0.6667, 0.0952], ["Ga", 0.8333, 0.1667, 0.0952], ["N", 0.1667, 0.6667, 0.107], ["N", 0.3333, 1.0, 0.107], ["N", 0.1667, 0.1667, 0.107], ["N", 0.3333, 0.5, 0.107], ["N", 0.5, 0.8333, 0.107], ["N", 0.5, 0.3333, 0.107], ["N", 0.6667, 0.6667, 0.107], ["N", 0.8333, 1.0, 0.107], ["N", 0.6667, 0.1667, 0.107], ["N", 0.8333, 0.5, 0.107], ["N", 0.0, 0.8333, 0.107], ["N", 1.0, 0.3333, 0.107], ["Ga", 0.1667, 0.6667, 0.1429], ["Ga", 0.3333, 1.0, 0.1429], ["Ga", 0.1667, 0.1667, 0.1429], ["Ga", 0.3333, 0.5, 0.1429], ["Ga", 0.5, 0.8333, 0.1429], ["Ga", 0.5, 0.3333, 0.1429], ["Ga", 0.6667, 0.6667, 0.1429], ["Ga", 0.8333, 1.0, 0.1429], ["Ga", 0.6667, 0.1667, 0.1429], ["Ga", 0.8333, 0.5, 0.1429], ["Ga", 0.0, 0.8333, 0.1429], ["Ga", 1.0, 0.3333, 0.1429], ["N", 0.0, 0.5, 0.1546], ["N", 0.1667, 0.8333, 0.1546], ["N", 0.0, 0.0, 0.1546], ["N", 0.1667, 0.3333, 0.1546], ["N", 0.3333, 0.6667, 0.1546], ["N", 0.3333, 0.1667, 0.1546], ["N", 0.5, 0.5, 0.1546], ["N", 0.6667, 0.8333, 0.1546], ["N", 0.5, 0.0, 0.1546], ["N", 0.6667, 0.3333, 0.1546], ["N", 0.8333, 0.6667, 0.1546], ["N", 0.8333, 0.1667, 0.1546], ["Ga", 0.0, 0.5, 0.1905], ["Ga", 0.1667, 0.8333, 0.1905], ["Ga", 0.0, 0.0, 0.1905], ["Ga", 0.1667, 0.3333, 0.1905], ["Ga", 0.3333, 0.6667, 0.1905], ["Ga", 0.3333, 0.1667, 0.1905], ["Ga", 0.5, 0.5, 0.1905], ["Ga", 0.6667, 0.8333, 0.1905], ["Ga", 0.5, 0.0, 0.1905], ["Ga", 0.6667, 0.3333, 0.1905], ["Ga", 0.8333, 0.6667, 0.1905], ["Ga", 0.8333, 0.1667, 0.1905], ["N", 0.1667, 0.6667, 0.2022], ["N", 0.3333, 1.0, 0.2022], ["N", 0.1667, 0.1667, 0.2022], ["N", 0.3333, 0.5, 0.2022], ["N", 0.5, 0.8333, 0.2022], ["N", 0.5, 0.3333, 0.2022], ["N", 0.6667, 0.6667, 0.2022], ["N", 0.8333, 1.0, 0.2022], ["N", 0.6667, 0.1667, 0.2022], ["N", 0.8333, 0.5, 0.2022], ["N", 0.0, 0.8333, 0.2022], ["N", 1.0, 0.3333, 0.2022], ["H", 0.3333, 1.0, 0.2209], ["H", 0.1667, 0.1667, 0.2209], ["H", 0.3333, 0.5, 0.2209], ["H", 0.5, 0.8333, 0.2209], ["H", 0.6667, 0.6667, 0.2209], ["H", 0.6667, 0.1667, 0.2209], ["H", 0.8333, 0.5, 0.2209], ["H", 0.0, 0.8333, 0.2209], ["H", 1.0, 0.3333, 0.2209], ["B", 0.0245, 0.5318, 0.8813], ["O", 0.1936, 0.8432, 0.5491], ["B", 0.003, 0.2608, 0.9556], ["O", 0.6279, 0.7819, 0.9659], ["B", 0.9484, 0.6975, 0.6209], ["O", 0.9921, 0.4176, 0.8974], ["O", 0.4192, 0.7133, 0.8861], ["O", 0.0094, 0.0525, 0.5486], ["O", 0.7868, 0.9158, 0.8844], ["O", 0.5128, 0.9335, 0.6803], ["O", 0.816, 0.0229, 0.7398], ["B", 0.9238, 0.5808, 0.717], ["O", 0.8651, 0.5432, 0.7703], ["B", 0.0177, 0.1795, 0.5564], ["O", 0.7861, 0.7883, 0.7795], ["O", 0.9737, 0.4917, 0.5466], ["O", 0.0535, 0.4778, 0.6832], ["Ba", 0.0631, 0.3015, 0.8551], ["B", 0.79, 0.9705, 0.8604], ["Ba", 0.3596, 0.3606, 0.9326], ["O", 0.0201, 0.1744, 0.8082], ["B", 0.8829, 0.9646, 0.7328], ["O", 0.4047, 0.887, 0.7363], ["O", 0.9419, 0.5919, 0.8854], ["B", 0.5881, 0.6533, 0.9545], ["O", 0.6606, 0.1888, 0.9304], ["B", 0.694, 0.6875, 0.7669], ["O", 0.0091, 0.9398, 0.9664], ["O", 0.8762, 0.5679, 0.6171], ["O", 0.5427, 0.0513, 0.9652], ["O", 0.8027, 0.6832, 0.5487], ["O", 0.2091, 0.9885, 0.8888], ["O", 0.4429, 0.1637, 0.7097], ["O", 0.4421, 0.8832, 0.8184], ["O", 0.1336, 0.3189, 0.966], ["O", 0.1967, 0.1535, 0.628], ["O", 0.1016, 0.196, 0.6967], ["O", 0.3402, 0.1979, 0.5479], ["O", 0.9947, 0.7824, 0.9351], ["B", 0.7879, 0.4184, 0.7637], ["O", 0.8762, 0.1754, 0.5502], ["O", 0.2815, 0.733, 0.5759], ["O", 0.1162, 0.5605, 0.8636], ["Ba", 0.8127, 0.2581, 0.6284], ["B", 0.5585, 0.3548, 0.6471], ["O", 0.1469, 0.5384, 0.9304], ["O", 0.4755, 0.0161, 0.9062], ["O", 0.5335, 0.6794, 0.6958], ["O", 0.7179, 0.3623, 0.5473], ["B", 0.2574, 0.6014, 0.567], ["O", 0.8421, 0.3274, 0.5777], ["Ba", 0.2935, 0.8343, 0.8603], ["O", 0.2741, 0.435, 0.7126], ["B", 0.306, 0.8342, 0.5573], ["O", 0.0195, 0.8276, 0.6247], ["O", 0.2831, 0.6564, 0.9654], ["O", 0.2052, 0.485, 0.5815], ["O", 0.2943, 0.4494, 0.8879], ["B", 0.0469, 0.4152, 0.9198], ["O", 0.306, 0.8439, 0.7789], ["Ba", 0.1456, 0.0236, 0.5854], ["Ba", 0.6586, 0.1163, 0.7209], ["O", 0.7069, 0.7228, 0.5845], ["B", 0.6433, 0.7653, 0.6847], ["B", 0.5537, 0.9593, 0.6584], ["B", 0.9489, 0.8057, 0.9563], ["B", 0.3735, 0.3286, 0.5563], ["O", 0.0478, 0.6679, 0.7233], ["O", 0.5998, 0.644, 0.9302], ["O", 0.5294, 0.4024, 0.6655], ["B", 0.1065, 0.1876, 0.6332], ["Ba", 0.7406, 0.9709, 0.8052], ["O", 0.4774, 0.4517, 0.5468], ["B", 0.4111, 0.8857, 0.7601], ["Ba", 0.2875, 0.6927, 0.7026], ["O", 0.7125, 0.2932, 0.757], ["O", 0.6781, 0.8161, 0.5477], ["O", 0.3088, 0.3351, 0.5777], ["Ba", 0.0447, 0.8083, 0.7645], ["O", 0.8417, 0.6884, 0.9683], ["O", 0.5232, 0.5269, 0.9676], ["O", 0.137, 0.3119, 0.5462], ["B", 0.732, 0.743, 0.56], ["B", 0.802, 0.8153, 0.8706], ["O", 0.0274, 0.5188, 0.967], ["O", 0.8309, 0.7189, 0.8787], ["B", 0.8495, 0.3994, 0.5559], ["B", 0.9373, 0.3675, 0.6825], ["B", 0.9456, 0.7015, 0.871], ["O", 0.8191, 0.2579, 0.68], ["O", 0.4408, 0.9217, 0.5494], ["B", 0.1422, 0.0336, 0.877], ["O", 0.4917, 0.2418, 0.9144], ["O", 0.3064, 0.6026, 0.5444], ["B", 0.1538, 0.5703, 0.9555], ["O", 0.5922, 0.3122, 0.6281], ["O", 0.8, 0.0838, 0.8515], ["Ba", 0.567, 0.8488, 0.5902], ["O", 0.7994, 0.4968, 0.7111], ["O", 0.5925, 0.9852, 0.6363], ["O", 0.0072, 0.2015, 0.6409], ["O", 0.7543, 0.8479, 0.6737], ["B", 0.1841, 0.3166, 0.7045], ["O", 0.9481, 0.9039, 0.7257], ["O", 0.0385, 0.7775, 0.8548], ["O", 0.7837, 0.8537, 0.8469], ["B", 0.342, 0.0546, 0.7007], ["B", 0.5371, 0.1493, 0.9148], ["Ba", 0.5337, 0.4462, 0.7134], ["B", 0.6276, 0.1842, 0.9551], ["B", 0.1857, 0.3517, 0.5737], ["O", 0.6034, 0.5914, 0.7541], ["B", 0.079, 0.1197, 0.7962], ["O", 0.2403, 0.9479, 0.6914], ["O", 0.999, 0.2874, 0.9304], ["Ba", 0.6548, 0.4739, 0.5869], ["Ba", 0.7753, 0.5245, 0.9282], ["Ba", 0.6273, 0.9134, 0.9235], ["Ba", 0.2568, 0.9695, 0.9356], ["B", 0.3554, 0.5816, 0.887], ["O", 0.1275, 0.0577, 0.7841], ["O", 0.0577, 0.2224, 0.5817], ["O", 0.3274, 0.1745, 0.9643], ["O", 0.7564, 0.0943, 0.5894], ["B", 0.8216, 0.1937, 0.5732], ["O", 0.5285, 0.9288, 0.7759], ["O", 0.6769, 0.3095, 0.9669], ["O", 0.0832, 0.0905, 0.8661], ["B", 0.4229, 0.8845, 0.7951], ["O", 0.8786, 0.1755, 0.9666], ["Ba", 0.0233, 0.9638, 0.6742]]}, "definitions": "The barrier for holes is the channel's valence edge less the insulator's, and that for electrons is the insulator's conduction edge less the channel's. By our own rule, the glass's valence edge passes over one filled level for every 20 anions, which in oxides usually puts it 0.2 to 0.7 eV under the highest, and with nitrogen can put it further. Its conduction edge passes over up to as many empty levels that are spread over fewer than ten atoms.", "run_times": ["r²SCAN and HSE06 on the channel's crystal (4 atoms): 11 s on 16 vCPUs (Intel Xeon).", "melt, quench and vibrations of the glass with PET-MAD, 6 runs (115 atoms): 1,109 to 2,921 s each on 4 vCPUs (AMD EPYC, Intel Xeon).", "r²SCAN relaxation of the glass in the DFT code, 6 runs (115 atoms): 642 to 1,102 s each on 16 vCPUs (AMD EPYC, Intel Xeon).", "levels of the glass in the DFT code, once with HSE06 and twice with dielectric-dependent PBE0, 6 runs (115 atoms): 275 to 688 s each on 16 vCPUs (AMD EPYC, Intel Xeon).", "melt and quench of the insulator on the channel with PET-MAD, 10 runs (299 atoms): 815 to 1,498 s each on 16 vCPUs (AMD EPYC, Intel Xeon).", "r²SCAN relaxation of the stack in the DFT code, 10 runs (389 atoms): 506 to 1,029 s each on 16 vCPUs (AMD EPYC, Intel Xeon)."]}